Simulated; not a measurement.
{"formula": "BaLaON", "space_group": "R3m", "property": "band gap under pressure", "method": {"name": "r²SCAN, from cells of slightly less and more volume with the shape and atoms relaxed, at 0 K", "program": "dft", "known_error": "In our tests of r²SCAN on nine mostly stiff crystals without moments, the gap's dE/d ln V was on average 1.0 eV from the measured one and its dE/dP 7 meV per GPa, though a soft crystal's error per GPa can be many times that."}, "notes": ["The remaining notes are on the crystal's structure and ground state.", "The gap in r²SCAN is typically 20 to 30% too narrow, by our tests."], "values": {"gap_slope_with_pressure_meV_per_GPa": -49.8, "gap_slope_with_log_volume_eV": 4.66, "least_direct_gap_slope_with_log_volume_eV": 4.66, "hydrostatic_bulk_modulus_GPa": 93.6}, "structure": {"cell": {"a": 3.808, "c": 19.06}, "sites": [["Ba", "3a", 0, 0, 0], ["La", "3a", 0, 0, 0.4983], ["O", "3a", 0, 0, 0.2483], ["N", "3a", 0, 0, 0.7696]], "relaxed_in": "r²SCAN", "starting_structure": "a calculated one from the Alexandria database"}, "ground_state": {"method": "r²SCAN", "program": "dft", "energy_above_hull_meV_per_atom": 45, "band_gap_eV": 1.24, "magnetic_order": "none"}, "notes_on_the_results": {"notes": ["With 2% less and more volume (steps of 0.02 in ln V), and the shape and atoms relaxed, the pressure changes by +1.97 and −1.78 GPa, which is a bulk modulus of 93.6 GPa. Each 1% of volume changes a by 0.33% and c by 0.35%.", "The r²SCAN gap changes by −93 meV when squeezed and by +93 meV when stretched, so dE/d ln V is 4.66 eV and dE/dP is −49.8 meV per GPa.", "The gap stays direct, so the least direct gap has nearly the same slope."]}, "run_times": {"this_property": ["r²SCAN relaxation in a fixed cell, 5 runs (4 atoms, 500 k-points): from 16 s (1 step) to 30 s (4 steps) on 4 vCPUs (Intel Xeon), summing to 1.9 min.", "r²SCAN single point with band energies, 3 runs (4 atoms, 108 k-points, bands at 35 k-points): 9 to 10 s each on 4 vCPUs (Intel Xeon), summing to 28 s.", "Together these used 9.5 vCPU-minutes."]}}